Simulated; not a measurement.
{"formula": "YbIn3", "space_group": "Pm-3m", "property": "relaxed structure and ground state", "method": {"name": "B3LYP", "program": "dft", "in_general": "The crystal is relaxed with density functional theory in a plane-wave PAW code, using B3LYP, a hybrid functional that was fitted to molecules, with a fifth of exact exchange, with spin. DFT starts from a learned potential's guess (PET-MAD or PET-OMat) where that lies near the starting structure, and from the starting structure too where the guess goes far. A few collinear magnetic orders are tried wherever a moment survives, and the relaxation keeps the starting symmetry unless such an order lowers it. All this is at 0 K, for perfectly ordered crystals, without zero-point energy, spin–orbit coupling, a Hubbard U or long-range dispersion forces. Here r²SCAN relaxes each crystal first and searches its magnetic orders. B3LYP then relaxes it again on a coarser k-mesh, and its energy is corrected to the usual mesh by the change that r²SCAN shows between the two. In HSE06, where we tested it, that leaves an error of about 2 meV per atom in an insulator, and up to 20 in a metal. Where both functionals give a crystal no moments and a gap of over 0.15 eV, and r²SCAN shows that the coarser mesh displaces its structure, that is corrected in the same way."}, "notes": ["Yb's 4f electrons are in the valence. Functionals often place such levels poorly, and we haven't tested B3LYP on them.", "B3LYP began from r²SCAN's result, and ran on a coarser k-mesh. Its energy is corrected to the usual mesh by the change that r²SCAN shows between the two, which in a metal leaves it uncertain by 5 to 20 meV per atom."], "values": {"volume_Å3_per_atom": 27.63, "density_g_per_cm3": 7.78, "formation_energy_eV_per_atom": -0.322, "band_gap_eV": 0.0, "magnetic_order": "none"}, "structure": {"cell": {"a": 4.799}, "sites": [["Yb", "1a", 0, 0, 0], ["In", "3c", 0, 0.5, 0.5]], "relaxed_in": "B3LYP", "starting_structure": "a measured one from the Crystallography Open Database", "before_relaxation": {"space_group": "Pm-3m", "cell": {"a": 4.611}, "sites": [["Yb", "1a", 0, 0, 0], ["In", "3c", 0, 0.5, 0.5]]}}, "measured": ["Measured at an unlisted temperature: a = 4.611 Å (Buschow et al., Journal of Chemical Physics 50, 137, 1969; COD 1537967). The relaxed volume is 12.7% larger."], "notes_on_the_results": {"notes": ["Relaxed YbIn₃: space group Pm-3m, 4 atoms in the primitive cell, 27.63 Å³ per atom, 7.78 g/cm³", "Neighbours: Yb has 12 In at 3.39 Å [cuboctahedron]. In has 4 Yb at 3.39 Å and 8 In at 3.39 Å [cuboctahedron].", "Formation energy: −0.322 eV per atom, from fcc Yb (space group Fm-3m) and tetragonal In (space group I4/mmm).", "Magnetism: no moments. No lower state with moments came from a search in r²SCAN.", "r²SCAN had relaxed the crystal to 24.42 Å³ per atom.", "Band gap (B3LYP): none, so it is a metal."]}, "run_times": {"this_calculation": ["r²SCAN single point, 10 runs: from 4 s (4 atoms, 500 k-points, light settings) to 75 s (8 atoms, 250 k-points, spin-polarised, light settings) on 4 vCPUs, summing to 3.2 min.", "r²SCAN relaxation, 2 runs (4 atoms): 22 s (500 k-points, 5 steps) and 38 s (2,000 k-points, 4 steps) on 4 vCPUs (AMD EPYC).", "B3LYP relaxation (4 atoms, 256 k-points, 4 steps): 51 s on 16 vCPUs (AMD EPYC).", "Together these used 30 vCPU-minutes."]}}